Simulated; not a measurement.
{"formula": "Rb3BiSb2O6", "space_group": "P-3m1", "property": "effective masses", "method": {"name": "r²SCAN without spin–orbit coupling or phonons, as the bare bands' conductivity masses, averaged over each edge's carriers at 300 K", "program": "The DFT code and BoltzTraP2 26.3.1", "known_error": "Without spin–orbit coupling, masses in compounds of Tl, Pb, Bi, Po or At can be far off, and in our tests on two lead chalcogenides were about four times the measured ones or more."}, "notes": ["A carrier's mass is the harmonic mean over directions.", "The distance to the next band is the least at one k-point, among the states within 0.1 eV of the edge.", "Spin–orbit coupling on its heavy atoms can change the masses markedly.", "The remaining notes are on the crystal's structure and ground state.", "The gap in r²SCAN is typically 20 to 30% too narrow, by our tests.", "With spin–orbit coupling a gap in r²SCAN is usually too narrow, so it needn't be nearer the real one than the gap without."], "values": {"electron_mass_mₑ": 0.45, "electron_masses_by_direction_mₑ": {"in the ab plane": 0.39, "along c": 0.61}, "electron_density_of_states_mass_mₑ": 0.79, "effective_density_of_conduction_states_at_300_K_per_cm3": 1.8e+19, "conduction_bottom_at": "A", "distance_to_the_next_conduction_band_eV": 0.0, "hole_mass_mₑ": 0.4, "hole_masses_by_direction_mₑ": {"in the ab plane": 0.35, "along c": 0.56}, "hole_density_of_states_mass_mₑ": 0.39, "effective_density_of_valence_states_at_300_K_per_cm3": 6e+18, "valence_top_at": "A", "distance_to_the_next_valence_band_eV": 1.32}, "structure": {"cell": {"a": 6.208, "c": 7.503}, "sites": [["Rb", "1a", 0, 0, 0], ["Rb", "2d", "1/3", "2/3", 0.3478], ["Bi", "1b", 0, 0, 0.5], ["Sb", "2d", "1/3", "2/3", 0.8116], ["O", "6i", 0.1743, 0.8257, 0.6896]], "relaxed_in": "r²SCAN", "starting_structure": "a guess, made by putting other elements into another crystal's structure, and relaxing or resizing it with learned potentials"}, "ground_state": {"method": "r²SCAN", "program": "dft", "energy_above_hull_meV_per_atom": 0, "magnetic_order": "none"}, "notes_on_the_results": {"notes": ["Two bands meet at the conduction bottom, to within 5 meV."]}, "run_times": {"this_property": ["r²SCAN single point with band energies (12 atoms, 36 k-points, bands at 38 k-points): 12 s on 4 vCPUs (Intel Xeon).", "r²SCAN single point with band energies, 5 runs (12 atoms, 36 k-points): from 6 s (bands at 91 k-points) to 12 s (bands at 320 k-points) on 16 vCPUs, summing to 45 s.", "BoltzTraP2, band interpolation and Boltzmann transport (12 atoms, 3 bands, 419 irreducible k-points): 12 s on 4 vCPUs (Intel Xeon).", "Together these used 14 vCPU-minutes."]}}